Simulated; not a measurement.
{"material": "amorphous Al₁O₁.₀₉N₀.₂₇ on Ge", "family": "amorphous insulators on silicon, germanium and other cubic channels", "design": {"channel": "Ge", "host": "Al", "guest": null, "share": 0.3, "nitrogen": 0.2}, "what": "one periodic stack of amorphous Al₁O₁.₀₉N₀.₂₇ and Ge(001), with two interfaces", "formula": "Al67Ge88N21O85", "method": "A stack is periodic, with two abrupt interfaces on Ge(001), and has no native oxide, interlayer, hydrogen or fixed charge. The insulator has just enough extra anions to take the electrons of the faces' cut bonds. The insulator was melted and quenched between the faces by the learned potential PET-MAD, with every mass set to 25 u, under restraints that keep the channel whole, its back bonds free of anions, the anions apart and the film unpolarised. Then r²SCAN relaxed it for up to about eight steps at one k-point, with the channel's inner planes held, and lined up the two sides by the potentials at their atoms. The insulator's edges are medians over 6 cells of the glass alone, which PET-MAD quenched and r²SCAN relaxed. They are from PBE0 with 1/ε∞ of exact exchange, in one snapshot of PET-MAD's zero-point and 300 K vibrations. The channel's edges are HSE06's at r²SCAN's lattice, with the valence edge raised as spin–orbit coupling raises r²SCAN's. The code is our DFT code, but for the channel's lattice and spin–orbit shift and the glass's ε∞, which are VASP's.", "check_against_measurements": {"summary": "This method failed its check, against internal photoemission from one group on 12 channels and photoemission from seven groups on silicon. Between channels, a change in the insulator's conduction edge over the channel's valence edge was 0.68 eV off (root mean square), where 0.5 was allowed and predicting no change gives 0.70. A change of insulator was 0.69 eV off for electrons, against 0.64, and 0.87 for holes, against 0.92. Without silica, both were about twice as far off as predicting no change. Against internal photoemission, the conduction edges of insulators other than silica lay 0.5 eV too low on silicon, on average, and 0.5 eV too high on germanium. Barriers for holes were 0.7 eV too high on average, and Al₂O₃'s and HfO₂'s on silicon 0.9 to 2.3 eV too high. Nine of the alloy channels weren't compared, SiGe among them. The channel's gap, which the barrier for electrons subtracts, is unchecked, as are the density, the permittivity and the bonds.", "properties": {}}, "caveats": ["The potential feels no long-range field, and it sets where the ions near the interface end up, and so the interface's dipole. Melting eight pairs again in r²SCAN moved their mean barriers by up to 0.7 eV, and the standard errors leave that out.", "A stack has a gap if r²SCAN gives it over 0.3 eV at its one k-point. The others are averaged in, and the mean is unsound if they are the majority.", "By our own rule, a cell is partly crystallised if its cations' strongest Bragg peak is over half a perfect crystal's. Glassy ones have 0.15 to 0.4 of it, and some lie between.", "The hybrid's gaps of these glasses can miss those of real films by about 2 eV either way. Silica's is 9.9 eV against a measured 8.9 (Afanas'ev and Stesmans, 2000)."], "against_photoemission": "This very pair wasn't compared. In the check's Al₂O₃ on Ge, the insulator's conduction edge over the channel's valence edge is 0.58 eV above one group's measured value, and the barrier for holes is 0.48 eV above what follows from that group's gap of the insulator. Nitrogen moves the valence edge, and this design may miss by another amount.", "this_stack": {"electron_barrier_ev": null, "hole_barrier_ev": null, "r2scan_gap_at_one_k_point_ev": 0.116}, "mean_of_all_stacks": {"electron_barrier_ev": null, "hole_barrier_ev": null, "percent_with_a_gap": 40.0}, "partly_crystallised": false, "strongest_bragg_peak_of_the_cations": 0.15, "mean_atom_of_the_channel_faces": {"bonds_to_insulator_anions": 1.875, "bonds_to_insulator_cations": 0.438, "bonds_along_the_face": 0.0, "share_with_under_four_bonds": 0.125}, "largest_force_left_ev_angstrom": 0.3, "quench_ps": 13.8, "structure_from_learned_potential": {"lattice_angstrom": [[11.361, 0.0, 0.0], [0.0, 11.361, 0.0], [0.0, 0.0, 31.896]], "sites_fractional": [["Ge", 0.0397, 0.0319, 0.4412], ["Ge", 0.2457, 0.2312, 0.4446], ["Ge", 0.0184, 0.5345, 0.4461], ["Ge", 0.2251, 0.7412, 0.4488], ["Ge", 0.4753, 0.9979, 0.4501], ["Ge", 0.7134, 0.1918, 0.4528], ["Ge", 0.5262, 0.5241, 0.4534], ["Ge", 0.7345, 0.7315, 0.4435], ["Ge", 0.1258, 0.3798, 0.4045], ["Ge", 0.3857, 0.1264, 0.398], ["Ge", 0.1299, 0.8763, 0.3985], ["Ge", 0.3769, 0.6253, 0.4062], ["Ge", 0.63, 0.3715, 0.4083], ["Ge", 0.8781, 0.1289, 0.4022], ["Ge", 0.6126, 0.8777, 0.4038], ["Ge", 0.8746, 0.6256, 0.398], ["Ge", 1.0, 0.2581, 0.3575], ["Ge", 0.2536, 0.0032, 0.3555], ["Ge", 0.9996, 0.7526, 0.3557], ["Ge", 0.2529, 0.5006, 0.3591], ["Ge", 0.5074, 0.2582, 0.3573], ["Ge", 0.7483, 0.998, 0.3588], ["Ge", 0.4971, 0.7493, 0.358], ["Ge", 0.7498, 0.4935, 0.3579], ["Ge", 0.125, 0.125, 0.3117], ["Ge", 0.375, 0.375, 0.3117], ["Ge", 0.125, 0.625, 0.3117], ["Ge", 0.375, 0.875, 0.3117], ["Ge", 0.625, 0.125, 0.3117], ["Ge", 0.875, 0.375, 0.3117], ["Ge", 0.625, 0.625, 0.3117], ["Ge", 0.875, 0.875, 0.3117], ["Ge", 0.0, 0.0, 0.2671], ["Ge", 0.25, 0.25, 0.2671], ["Ge", 0.0, 0.5, 0.2671], ["Ge", 0.25, 0.75, 0.2671], ["Ge", 0.5, 0.0, 0.2671], ["Ge", 0.75, 0.25, 0.2671], ["Ge", 0.5, 0.5, 0.2671], ["Ge", 0.75, 0.75, 0.2671], ["Ge", 0.125, 0.375, 0.2226], ["Ge", 0.375, 0.125, 0.2226], ["Ge", 0.125, 0.875, 0.2226], ["Ge", 0.375, 0.625, 0.2226], ["Ge", 0.625, 0.375, 0.2226], ["Ge", 0.875, 0.125, 0.2226], ["Ge", 0.625, 0.875, 0.2226], ["Ge", 0.875, 0.625, 0.2226], ["Ge", 0.0, 0.25, 0.1781], ["Ge", 0.25, 0.0, 0.1781], ["Ge", 0.0, 0.75, 0.1781], ["Ge", 0.25, 0.5, 0.1781], ["Ge", 0.5, 0.25, 0.1781], ["Ge", 0.75, 0.0, 0.1781], ["Ge", 0.5, 0.75, 0.1781], ["Ge", 0.75, 0.5, 0.1781], ["Ge", 0.125, 0.125, 0.1336], ["Ge", 0.375, 0.375, 0.1336], ["Ge", 0.125, 0.625, 0.1336], ["Ge", 0.375, 0.875, 0.1336], ["Ge", 0.625, 0.125, 0.1336], ["Ge", 0.875, 0.375, 0.1336], ["Ge", 0.625, 0.625, 0.1336], ["Ge", 0.875, 0.875, 0.1336], ["Ge", 0.0021, 0.9995, 0.0874], ["Ge", 0.2583, 0.2464, 0.0887], ["Ge", 0.0049, 0.494, 0.09], ["Ge", 0.2559, 0.7524, 0.0891], ["Ge", 0.5027, 0.9997, 0.0891], ["Ge", 0.7573, 0.2458, 0.0856], ["Ge", 0.5066, 0.4928, 0.0894], ["Ge", 0.7541, 0.7518, 0.0875], ["Ge", 0.1183, 0.3571, 0.0456], ["Ge", 0.3977, 0.1356, 0.0436], ["Ge", 0.1433, 0.8872, 0.0437], ["Ge", 0.3903, 0.6288, 0.0481], ["Ge", 0.6231, 0.3669, 0.0415], ["Ge", 0.8995, 0.1337, 0.0391], ["Ge", 0.6362, 0.8901, 0.0443], ["Ge", 0.8858, 0.6209, 0.046], ["Ge", 0.0403, 0.2416, 0.9827], ["Ge", 0.2587, 0.0336, 0.9984], ["Ge", 0.0399, 0.7291, 0.007], ["Ge", 0.2455, 0.5038, 0.0136], ["Ge", 0.5343, 0.2277, 0.9856], ["Ge", 0.7479, 0.0296, 0.997], ["Ge", 0.5339, 0.7394, 0.0035], ["Ge", 0.7419, 0.5106, 0.0032], ["O", 0.812, 0.582, 0.6327], ["N", 0.5949, 0.0928, 0.4696], ["Al", 0.9721, 0.8979, 0.7537], ["Al", 0.7253, 0.0285, 0.7119], ["O", 0.6059, 0.033, 0.5673], ["O", 0.1313, 0.5829, 0.8], ["Al", 0.8059, 0.6426, 0.8684], ["O", 0.5036, 0.0717, 0.6898], ["O", 0.5623, 0.5152, 0.9284], ["Al", 0.6048, 0.0366, 0.8408], ["O", 0.4136, 0.6474, 0.5567], ["O", 0.2306, 0.7834, 0.9404], ["O", 0.3479, 0.8353, 0.8669], ["O", 0.3702, 0.6121, 0.8157], ["O", 0.8863, 0.1632, 0.7794], ["O", 0.3686, 0.834, 0.6941], ["O", 0.2976, 0.4854, 0.9601], ["Al", 0.2827, 0.9794, 0.5092], ["O", 0.8233, 0.9747, 0.5486], ["O", 0.8719, 0.7507, 0.698], ["Al", 0.7011, 0.3886, 0.8329], ["Al", 0.2298, 0.371, 0.6024], ["Al", 0.9782, 0.2837, 0.5826], ["O", 0.6383, 0.789, 0.5549], ["N", 0.5753, 0.6998, 0.865], ["Al", 0.5852, 0.2043, 0.7769], ["O", 0.672, 0.6997, 0.7709], ["O", 0.7779, 0.5717, 0.547], ["Al", 0.0917, 0.8035, 0.9066], ["N", 0.1856, 0.1704, 0.9775], ["O", 0.657, 0.6874, 0.6733], ["O", 0.4761, 0.2194, 0.5388], ["Al", 0.82, 0.2508, 0.6435], ["O", 0.1312, 0.311, 0.5653], ["Al", 0.99, 0.44, 0.7224], ["Al", 0.6703, 0.5259, 0.6594], ["Al", 0.6216, 0.8314, 0.6583], ["N", 0.1633, 0.4859, 0.6324], ["O", 0.4672, 0.4441, 0.4945], ["O", 0.3685, 0.0503, 0.6172], ["Al", 0.0109, 0.307, 0.845], ["Al", 0.4711, 0.9793, 0.586], ["N", 0.2581, 0.1977, 0.8809], ["Al", 0.9145, 0.1492, 0.7227], ["O", 0.946, 0.8437, 0.8885], ["Al", 0.7057, 0.9093, 0.5752], ["O", 0.7389, 0.5052, 0.8684], ["Al", 0.3342, 0.6907, 0.6785], ["Al", 0.0751, 0.86, 0.5965], ["O", 0.1149, 0.4121, 0.8669], ["O", 0.2885, 0.3873, 0.804], ["N", 0.162, 0.1067, 0.4701], ["Al", 0.9247, 0.5206, 0.5368], ["O", 0.6028, 0.5193, 0.606], ["Al", 0.2613, 0.644, 0.7767], ["O", 0.3546, 0.601, 0.9013], ["Al", 0.7606, 0.4789, 0.5934], ["N", 0.4936, 0.2785, 0.7396], ["N", 0.1149, 0.989, 0.6244], ["O", 0.5069, 0.8888, 0.6295], ["O", 0.6503, 0.4913, 0.7113], ["O", 0.9896, 0.787, 0.959], ["O", 0.7954, 0.7709, 0.838], ["Al", 0.8508, 0.127, 0.543], ["O", 0.2195, 0.2334, 0.6341], ["O", 0.7371, 0.3775, 0.6381], ["O", 0.0392, 0.588, 0.7109], ["O", 0.2274, 0.0191, 0.8237], ["Al", 0.6494, 0.7634, 0.8194], ["O", 0.3874, 0.9139, 0.5473], ["O", 0.9896, 0.1851, 0.535], ["Al", 0.3515, 0.0991, 0.8017], ["O", 0.7895, 0.1468, 0.6838], ["O", 0.8749, 0.9915, 0.7272], ["O", 0.9455, 0.4647, 0.4871], ["O", 0.9399, 0.9934, 0.4799], ["O", 0.7587, 0.0675, 0.8581], ["Al", 0.1233, 0.005, 0.681], ["O", 0.7694, 0.6964, 0.9199], ["Al", 0.506, 0.2226, 0.8817], ["Al", 0.1057, 0.2685, 0.6716], ["O", 0.561, 0.0691, 0.8938], ["Al", 0.5539, 0.9496, 0.7557], ["Al", 0.2354, 0.8641, 0.8287], ["O", 0.1815, 0.6927, 0.6629], ["O", 0.593, 0.9078, 0.8102], ["O", 0.9046, 0.3108, 0.7217], ["N", 0.6645, 0.1477, 0.9682], ["Al", 0.4021, 0.1453, 0.7239], ["Al", 0.8553, 0.8246, 0.932], ["Al", 0.2251, 0.0925, 0.6053], ["Al", 0.6059, 0.6751, 0.9207], ["N", 0.3527, 0.0197, 0.9517], ["O", 0.0618, 0.3091, 0.7934], ["N", 0.1087, 0.6471, 0.4713], ["Al", 0.9785, 0.6078, 0.7857], ["N", 0.8141, 0.7631, 0.491], ["Al", 0.1797, 0.5249, 0.688], ["O", 0.2888, 0.5997, 0.7243], ["Al", 0.4511, 0.5491, 0.596], ["Al", 0.106, 0.7203, 0.5249], ["N", 0.7808, 0.9562, 0.9475], ["N", 0.6474, 0.8871, 0.7119], ["Al", 0.8737, 0.3217, 0.7781], ["N", 0.1015, 0.8795, 0.718], ["Al", 0.4183, 0.4566, 0.9231], ["O", 0.8384, 0.1872, 0.5931], ["Al", 0.8378, 0.7289, 0.6431], ["Al", 0.6974, 0.6842, 0.5225], ["Al", 0.333, 0.7677, 0.5478], ["O", 0.2239, 0.0834, 0.5485], ["O", 0.979, 0.2869, 0.6401], ["O", 0.1483, 0.6179, 0.99], ["O", 0.9084, 0.4824, 0.7678], ["Al", 0.9508, 0.8138, 0.8333], ["O", 0.2759, 0.0355, 0.6945], ["Al", 0.2812, 0.9059, 0.7349], ["N", 0.4022, 0.9967, 0.7616], ["N", 0.627, 0.6344, 0.4717], ["O", 0.7522, 0.8565, 0.6261], ["Al", 0.0426, 0.741, 0.6896], ["O", 0.1125, 0.7851, 0.8461], ["O", 0.9571, 0.7564, 0.7779], ["Al", 0.702, 0.0663, 0.9165], ["O", 0.6397, 0.3126, 0.8796], ["O", 0.7069, 0.3154, 0.7811], ["O", 0.4091, 0.6034, 0.6451], ["N", 0.4455, 0.2769, 0.9383], ["O", 0.6538, 0.6396, 0.9906], ["O", 0.7815, 0.4417, 0.9557], ["O", 0.2664, 0.2908, 0.498], ["Al", 0.5957, 0.1403, 0.5253], ["Al", 0.7212, 0.739, 0.7225], ["Al", 0.2552, 0.3405, 0.8572], ["O", 0.3641, 0.4132, 0.5773], ["Al", 0.3058, 0.9015, 0.9178], ["O", 0.9451, 0.6072, 0.8431], ["O", 0.0149, 0.8386, 0.5447], ["Al", 0.3981, 0.3446, 0.5271], ["O", 0.0575, 0.1376, 0.6996], ["Al", 0.1516, 0.0826, 0.868], ["Al", 0.8964, 0.8816, 0.5121], ["N", 0.4998, 0.16, 0.825], ["O", 0.0104, 0.1521, 0.8589], ["O", 0.1093, 0.6321, 0.9048], ["O", 0.6554, 0.0753, 0.7603], ["O", 0.5054, 0.765, 0.9501], ["O", 0.565, 0.4531, 0.8037], ["N", 0.2385, 0.8161, 0.5007], ["Al", 0.4068, 0.9752, 0.6654], ["Al", 0.1431, 0.2006, 0.5234], ["O", 0.4008, 0.3963, 0.8702], ["O", 0.2649, 0.7999, 0.7789], ["O", 0.893, 0.408, 0.572], ["O", 0.279, 0.1881, 0.7623], ["O", 0.1597, 0.9554, 0.8997], ["Al", 0.6858, 0.431, 0.9137], ["Al", 0.307, 0.1751, 0.9354], ["Al", 0.4192, 0.6938, 0.8626], ["Al", 0.1944, 0.3167, 0.7648], ["Al", 0.8924, 0.0845, 0.8269], ["Al", 0.1219, 0.6263, 0.6096], ["O", 0.1945, 0.7516, 0.5798], ["O", 0.9964, 0.75, 0.6297], ["O", 0.8621, 0.3388, 0.8356], ["O", 0.7422, 0.2014, 0.5118], ["Al", 0.0924, 0.5698, 0.856], ["O", 0.0451, 0.6033, 0.5576], ["Al", 0.42, 0.4637, 0.8188], ["N", 0.1429, 0.3786, 0.7138], ["Al", 0.5889, 0.4046, 0.7474], ["Al", 0.2351, 0.6275, 0.9372], ["O", 0.9589, 0.9549, 0.808]]}, "structure_after_r2scan": {"lattice_angstrom": [[11.361, 0.0, 0.0], [0.0, 11.361, 0.0], [0.0, 0.0, 31.896]], "sites_fractional": [["Ge", 0.0321, 0.026, 0.4408], ["Ge", 0.2396, 0.2234, 0.4448], ["Ge", 0.0117, 0.5273, 0.4457], ["Ge", 0.2151, 0.737, 0.4485], ["Ge", 0.4705, 0.9913, 0.4508], ["Ge", 0.7076, 0.1869, 0.4528], ["Ge", 0.5173, 0.5184, 0.4517], ["Ge", 0.7295, 0.7242, 0.4422], ["Ge", 0.1228, 0.375, 0.4038], ["Ge", 0.3809, 0.1224, 0.3976], ["Ge", 0.1246, 0.8736, 0.3978], ["Ge", 0.3701, 0.6241, 0.4057], ["Ge", 0.6247, 0.3679, 0.4076], ["Ge", 0.8745, 0.127, 0.4015], ["Ge", 0.6088, 0.8748, 0.4029], ["Ge", 0.8715, 0.6207, 0.3966], ["Ge", 0.9972, 0.255, 0.3572], ["Ge", 0.2502, 0.0001, 0.3552], ["Ge", 0.9968, 0.7493, 0.3553], ["Ge", 0.2502, 0.4983, 0.3587], ["Ge", 0.5037, 0.254, 0.3572], ["Ge", 0.7456, 0.9955, 0.3587], ["Ge", 0.4943, 0.7459, 0.3575], ["Ge", 0.7455, 0.4897, 0.3572], ["Ge", 0.125, 0.125, 0.3117], ["Ge", 0.375, 0.375, 0.3117], ["Ge", 0.125, 0.625, 0.3117], ["Ge", 0.375, 0.875, 0.3117], ["Ge", 0.625, 0.125, 0.3117], ["Ge", 0.875, 0.375, 0.3117], ["Ge", 0.625, 0.625, 0.3117], ["Ge", 0.875, 0.875, 0.3117], ["Ge", 0.0, 0.0, 0.2671], ["Ge", 0.25, 0.25, 0.2671], ["Ge", 0.0, 0.5, 0.2671], ["Ge", 0.25, 0.75, 0.2671], ["Ge", 0.5, 0.0, 0.2671], ["Ge", 0.75, 0.25, 0.2671], ["Ge", 0.5, 0.5, 0.2671], ["Ge", 0.75, 0.75, 0.2671], ["Ge", 0.125, 0.375, 0.2226], ["Ge", 0.375, 0.125, 0.2226], ["Ge", 0.125, 0.875, 0.2226], ["Ge", 0.375, 0.625, 0.2226], ["Ge", 0.625, 0.375, 0.2226], ["Ge", 0.875, 0.125, 0.2226], ["Ge", 0.625, 0.875, 0.2226], ["Ge", 0.875, 0.625, 0.2226], ["Ge", 0.0, 0.25, 0.1781], ["Ge", 0.25, 0.0, 0.1781], ["Ge", 0.0, 0.75, 0.1781], ["Ge", 0.25, 0.5, 0.1781], ["Ge", 0.5, 0.25, 0.1781], ["Ge", 0.75, 0.0, 0.1781], ["Ge", 0.5, 0.75, 0.1781], ["Ge", 0.75, 0.5, 0.1781], ["Ge", 0.125, 0.125, 0.1336], ["Ge", 0.375, 0.375, 0.1336], ["Ge", 0.125, 0.625, 0.1336], ["Ge", 0.375, 0.875, 0.1336], ["Ge", 0.625, 0.125, 0.1336], ["Ge", 0.875, 0.375, 0.1336], ["Ge", 0.625, 0.625, 0.1336], ["Ge", 0.875, 0.875, 0.1336], ["Ge", 0.0037, 0.9965, 0.0876], ["Ge", 0.2602, 0.243, 0.0896], ["Ge", 0.9979, 0.5006, 0.0913], ["Ge", 0.2535, 0.752, 0.0891], ["Ge", 0.5006, 0.9994, 0.0893], ["Ge", 0.7512, 0.2482, 0.0858], ["Ge", 0.5045, 0.4926, 0.0889], ["Ge", 0.7532, 0.7495, 0.0876], ["Ge", 0.1252, 0.3731, 0.0509], ["Ge", 0.3868, 0.1268, 0.0418], ["Ge", 0.1347, 0.8781, 0.0421], ["Ge", 0.3862, 0.6286, 0.0473], ["Ge", 0.6116, 0.3596, 0.0397], ["Ge", 0.8753, 0.1158, 0.0403], ["Ge", 0.6286, 0.8826, 0.0444], ["Ge", 0.8761, 0.6145, 0.0438], ["Ge", 0.0444, 0.2216, 0.0068], ["Ge", 0.2486, 0.0196, 0.9976], ["Ge", 0.0254, 0.7249, 0.0056], ["Ge", 0.2404, 0.5105, 0.012], ["Ge", 0.516, 0.2188, 0.9838], ["Ge", 0.7263, 0.0185, 0.9946], ["Ge", 0.5297, 0.7325, 0.0026], ["Ge", 0.7317, 0.5002, 0.0018], ["O", 0.7956, 0.5716, 0.6309], ["N", 0.5881, 0.0899, 0.4688], ["Al", 0.9538, 0.8913, 0.7526], ["Al", 0.7104, 0.0191, 0.7116], ["O", 0.5904, 0.0263, 0.5659], ["O", 0.104, 0.5755, 0.7981], ["Al", 0.7786, 0.6383, 0.8647], ["O", 0.4794, 0.0485, 0.6953], ["O", 0.543, 0.5119, 0.9272], ["Al", 0.579, 0.0258, 0.8375], ["O", 0.3976, 0.6419, 0.5536], ["O", 0.2064, 0.779, 0.9379], ["O", 0.3211, 0.833, 0.8647], ["O", 0.3409, 0.6057, 0.8147], ["O", 0.859, 0.1582, 0.7771], ["O", 0.3446, 0.8273, 0.6931], ["O", 0.2791, 0.4796, 0.9583], ["Al", 0.2635, 0.9777, 0.509], ["O", 0.8072, 0.9674, 0.5461], ["O", 0.8546, 0.7441, 0.696], ["Al", 0.6711, 0.3838, 0.8299], ["Al", 0.2134, 0.3674, 0.6013], ["Al", 0.9631, 0.277, 0.5815], ["O", 0.6223, 0.7842, 0.5502], ["N", 0.5499, 0.6978, 0.8607], ["Al", 0.557, 0.1964, 0.7746], ["O", 0.6539, 0.6857, 0.7682], ["O", 0.762, 0.5625, 0.5452], ["Al", 0.0665, 0.7959, 0.9047], ["N", 0.1678, 0.1609, 0.9801], ["O", 0.644, 0.6797, 0.671], ["O", 0.4663, 0.2174, 0.537], ["Al", 0.8025, 0.2431, 0.6423], ["O", 0.1149, 0.3094, 0.5637], ["Al", 0.9676, 0.4332, 0.721], ["Al", 0.6499, 0.5169, 0.6568], ["Al", 0.6045, 0.8237, 0.6562], ["N", 0.1449, 0.48, 0.6312], ["O", 0.4552, 0.4386, 0.4922], ["O", 0.3553, 0.0496, 0.6177], ["Al", 0.9799, 0.3016, 0.8417], ["Al", 0.4547, 0.9775, 0.5856], ["N", 0.225, 0.1937, 0.8825], ["Al", 0.8948, 0.1437, 0.7212], ["O", 0.92, 0.8303, 0.8869], ["Al", 0.6893, 0.9015, 0.5726], ["O", 0.711, 0.5009, 0.865], ["Al", 0.3129, 0.6834, 0.6773], ["Al", 0.059, 0.853, 0.5956], ["O", 0.0833, 0.4045, 0.8651], ["O", 0.2598, 0.3786, 0.8037], ["N", 0.1562, 0.0976, 0.4703], ["Al", 0.9093, 0.5131, 0.5353], ["O", 0.5849, 0.513, 0.6034], ["Al", 0.2341, 0.6365, 0.7751], ["O", 0.3384, 0.6019, 0.9009], ["Al", 0.7443, 0.4693, 0.5916], ["N", 0.4617, 0.2671, 0.7371], ["N", 0.1, 0.9822, 0.6231], ["O", 0.488, 0.8824, 0.6284], ["O", 0.6142, 0.4782, 0.707], ["O", 0.9686, 0.7766, 0.9575], ["O", 0.7697, 0.7677, 0.8349], ["Al", 0.8391, 0.1189, 0.5426], ["O", 0.2011, 0.2293, 0.6327], ["O", 0.7182, 0.3683, 0.6357], ["O", 0.0187, 0.5812, 0.7097], ["O", 0.1986, 0.015, 0.8243], ["Al", 0.6248, 0.7593, 0.8147], ["O", 0.3693, 0.9122, 0.5474], ["O", 0.9775, 0.1764, 0.5338], ["Al", 0.3239, 0.0915, 0.8017], ["O", 0.7705, 0.1377, 0.682], ["O", 0.8587, 0.9853, 0.7261], ["O", 0.9324, 0.4584, 0.4852], ["O", 0.9285, 0.9839, 0.4775], ["O", 0.7338, 0.0571, 0.8556], ["Al", 0.1014, 0.9992, 0.6797], ["O", 0.7432, 0.6873, 0.9169], ["Al", 0.4881, 0.2111, 0.8809], ["Al", 0.0868, 0.2628, 0.6701], ["O", 0.5395, 0.0579, 0.8916], ["Al", 0.5234, 0.9519, 0.7479], ["Al", 0.2087, 0.8596, 0.8263], ["O", 0.1609, 0.6867, 0.6616], ["O", 0.5681, 0.902, 0.8047], ["O", 0.8807, 0.305, 0.7191], ["N", 0.6452, 0.1369, 0.966], ["Al", 0.3675, 0.1334, 0.7239], ["Al", 0.8323, 0.8118, 0.9308], ["Al", 0.2102, 0.0876, 0.6055], ["Al", 0.581, 0.6707, 0.9156], ["N", 0.3305, 0.0143, 0.9488], ["O", 0.0329, 0.3047, 0.7907], ["N", 0.0995, 0.642, 0.4702], ["Al", 0.9519, 0.6013, 0.7832], ["N", 0.8076, 0.7528, 0.4901], ["Al", 0.158, 0.5175, 0.6869], ["O", 0.2673, 0.5923, 0.7229], ["Al", 0.434, 0.5461, 0.5942], ["Al", 0.0928, 0.7145, 0.5242], ["N", 0.7615, 0.9463, 0.9455], ["N", 0.6309, 0.879, 0.7097], ["Al", 0.8426, 0.3166, 0.7749], ["N", 0.0824, 0.8732, 0.7165], ["Al", 0.3986, 0.4537, 0.9213], ["O", 0.8239, 0.1779, 0.5922], ["Al", 0.8178, 0.719, 0.6416], ["Al", 0.6859, 0.6764, 0.5206], ["Al", 0.3185, 0.7648, 0.5472], ["O", 0.2115, 0.0818, 0.549], ["O", 0.961, 0.2813, 0.6385], ["O", 0.1351, 0.6148, 0.9884], ["O", 0.8801, 0.4775, 0.7648], ["Al", 0.9257, 0.8073, 0.8315], ["O", 0.2543, 0.0317, 0.6927], ["Al", 0.2547, 0.8974, 0.7341], ["N", 0.3709, 0.9877, 0.7623], ["N", 0.6194, 0.6287, 0.469], ["O", 0.7335, 0.8465, 0.6229], ["Al", 0.0223, 0.734, 0.688], ["O", 0.0875, 0.7807, 0.8447], ["O", 0.9352, 0.7506, 0.7761], ["Al", 0.6804, 0.0531, 0.9139], ["O", 0.6148, 0.3081, 0.8776], ["O", 0.6765, 0.3104, 0.7777], ["O", 0.3921, 0.6049, 0.6424], ["N", 0.4257, 0.2695, 0.9366], ["O", 0.6488, 0.6324, 0.9937], ["O", 0.763, 0.4315, 0.9531], ["O", 0.2552, 0.2865, 0.4976], ["Al", 0.5857, 0.1369, 0.5249], ["Al", 0.7041, 0.7332, 0.721], ["Al", 0.2255, 0.3345, 0.8573], ["O", 0.3485, 0.4094, 0.5759], ["Al", 0.2761, 0.8994, 0.9149], ["O", 0.9185, 0.6014, 0.8407], ["O", 0.0027, 0.8344, 0.5435], ["Al", 0.3863, 0.342, 0.5263], ["O", 0.0373, 0.1322, 0.698], ["Al", 0.1206, 0.078, 0.868], ["Al", 0.885, 0.8755, 0.5109], ["N", 0.4737, 0.1526, 0.8239], ["O", 0.9805, 0.1478, 0.8568], ["O", 0.0886, 0.6235, 0.9026], ["O", 0.6316, 0.0714, 0.7575], ["O", 0.4971, 0.7593, 0.95], ["O", 0.5328, 0.444, 0.8014], ["N", 0.2247, 0.8134, 0.4999], ["Al", 0.3848, 0.9647, 0.6645], ["Al", 0.131, 0.1972, 0.5234], ["O", 0.3692, 0.3945, 0.8699], ["O", 0.2368, 0.7917, 0.7773], ["O", 0.8767, 0.3991, 0.5697], ["O", 0.2485, 0.1792, 0.7623], ["O", 0.1281, 0.9516, 0.8999], ["Al", 0.6652, 0.4266, 0.9113], ["Al", 0.2846, 0.1712, 0.9353], ["Al", 0.3936, 0.6921, 0.8597], ["Al", 0.1676, 0.3098, 0.7637], ["Al", 0.8659, 0.0776, 0.8242], ["Al", 0.1037, 0.62, 0.6085], ["O", 0.179, 0.7448, 0.5787], ["O", 0.9774, 0.7428, 0.6275], ["O", 0.8316, 0.3338, 0.8323], ["O", 0.7328, 0.197, 0.5116], ["Al", 0.0644, 0.5615, 0.854], ["O", 0.0287, 0.5973, 0.5557], ["Al", 0.3896, 0.4571, 0.8182], ["N", 0.1207, 0.3722, 0.7123], ["Al", 0.5552, 0.3956, 0.7447], ["Al", 0.2147, 0.6237, 0.9347], ["O", 0.9368, 0.949, 0.8065]]}, "definitions": "The barrier for holes is the channel's valence edge less the insulator's, and that for electrons is the insulator's conduction edge less the channel's. By our own rule, the glass's valence edge passes over one filled level for every 20 anions, which in oxides usually puts it 0.2 to 0.7 eV under the highest, and with nitrogen can put it further. Its conduction edge passes over up to as many empty levels that are spread over fewer than ten atoms.", "notes_on_the_results": {"why_null": "Most of this design's stacks have no gap, so charge can cross their interfaces and pin the line-up. The mean barriers are left null, as are those of each stack with no gap."}, "run_times": ["r²SCAN and HSE06 on the channel's crystal in our DFT code (8 atoms): 44 s on 16 vCPUs (Intel Xeon).", "melt, quench and vibrations of the glass with PET-MAD, 6 runs (130 atoms): 1,934 to 3,005 s each on 4 vCPUs (AMD EPYC).", "r²SCAN relaxation of the glass in our DFT code, 6 runs (130 atoms): 76 to 394 s each on 16 vCPUs (AMD EPYC, Intel Xeon).", "levels of the glass in our DFT code, once with HSE06 and twice with dielectric-dependent PBE0, 6 runs (130 atoms): 138 to 437 s each on 16 vCPUs (AMD EPYC, Intel Xeon).", "melt and quench of the insulator on the channel with PET-MAD, 10 runs (261 atoms): 584 to 1,593 s each on 16 vCPUs (AMD EPYC, Intel Xeon).", "r²SCAN relaxation of the stack in our DFT code, 10 runs (261 atoms): 193 to 522 s each on 16 vCPUs (AMD EPYC, Intel Xeon)."]}